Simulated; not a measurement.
{"formula": "MnGa2S4", "space_group": "C2/c", "property": "magnetocrystalline anisotropy and orbital moments", "method": {"name": "r²SCAN with spin–orbit coupling, in the projected form, by second variation, without the spins' canting", "program": "dft", "known_error": "On insulators with first-row d³ or high-spin d⁵ ions in our tests, it missed the measured anisotropy by up to 0.35 meV per magnetic atom. On eight of those in the DFT code, second variation missed by up to 0.13 meV, which was half of that crystal's measured value, and gave the wrong sign for one with a tiny anisotropy. r²SCAN has no unique form for spins that can tilt. On 60 random magnets with small cells, in the DFT code but with older PAW data and coarser k-meshes, the spin–orbit part in its multicollinear form, which we trust less, differed from the projected form's by a median of 21%, and had the other sign for 6."}, "notes": ["The anisotropy is for 0 K, and includes the dipolar energy. We haven't tested the orbital moments against measurements.", "The remaining notes are on the crystal's structure and ground state.", "A real form can lie above another if it is made at high pressure or temperature. DFT can also misrank two forms, as r²SCAN puts rutile above anatase, and hcp Co above bcc.", "r²SCAN can choose the wrong magnetic order, or give one to a crystal that really has none."], "caution": "Some of these results are doubtful; see the notes after them.", "structure": {"cell": {"a": 12.857, "b": 22.582, "c": 6.398, "beta": 108.42}, "sites": [["Mn", "4e", 0, 0.0442, 0.25], ["Mn", "4e", 0, 0.2184, 0.25], ["Mn", "4e", 0, 0.8703, 0.25], ["Ga", "8f", 0.186, 0.2992, 0.8545], ["Ga", "8f", 0.2101, 0.3744, 0.3834], ["Ga", "8f", 0.2145, 0.4596, 0.8849], ["S", "8f", 0.106, 0.0441, 0.9803], ["S", "8f", 0.1077, 0.1325, 0.4813], ["S", "8f", 0.117, 0.3014, 0.4882], ["S", "8f", 0.1293, 0.3819, 1.0024], ["S", "8f", 0.1278, 0.2165, 0.9965], ["S", "8f", 0.138, 0.4592, 0.5021]], "relaxed_in": "r²SCAN", "starting_structure": "a measured one from the Crystallography Open Database"}, "values": {"anisotropy_constant_MJ_per_m3": 0.075, "anisotropy_energy_meV_per_magnetic_atom": 0.069, "easy_axis": "[1 0 0.82]", "hard_axis": "b", "direction_is_clear_of_the_known_error": false, "orbital_moments_μB": {"spins along [1 0 0.82]": {"Mn1": 0.006, "Mn2": 0.005, "Mn3": 0.005}, "spins along [−0.05 0 1]": {"Mn1": 0.004, "Mn2": 0.005, "Mn3": 0.004}}}, "ground_state": {"method": "r²SCAN", "program": "dft", "energy_above_hull_meV_per_atom": 14, "magnetic_order": "antiferromagnetic"}, "notes_on_the_results": {"notes": ["In the calculated order, spins are parallel out to 3.74 Å, and opposed in all of the Mn1–Mn1 pairs at 3.77 Å and in all of the Mn2–Mn3 pairs at 3.77 Å. An element's sites are numbered as they come in the structure. The real crystal's pattern can be another.", "Spin–orbit coupling is added to the collinear state by second variation. In r²SCAN the spin moments within atomic spheres are Mn1 ±4.32, Mn2 ±4.36, Mn3 ±4.34 μB. Without spin–orbit coupling, and on a rough k-mesh, the gap is about 1.7 eV.", "The easiest direction comes out as [1 0 0.82]. Spins along [−0.05 0 1] cost 0.069 meV per magnetic atom more, and along b, the hardest, 0.102. The barrier between the first two is K = 0.075 MJ/m³. In our tests on insulators semilocal functionals have missed by as much as this K, so which direction is easiest is in some doubt.", "In meV per magnetic atom, the energy along [−0.05 0 1] less that along [1 0 0.82] is made of +0.063 from spin–orbit coupling in second variation and +0.006 from the dipolar fields between the atoms (without a sample's shape). Half the change in each element's spin–orbit energy is Mn +0.034, Ga +0.010, S +0.018. That splits what two elements cause together equally between them, and would add up to the first part if second order were exact.", "Orbital moments are means over a site's atoms, projected on orthogonalised (Löwdin) atomic orbitals, in second variation, and positive where parallel to the atom's spin.", "The dipolar part is summed over the spin density of the run without spin–orbit coupling. It leaves out each atom's field on itself, taking an atom to be all the points that lie nearest to it. With touching spheres as the atoms, it would be +0.007 meV per magnetic atom, in place of +0.006.", "In its projected form, r²SCAN sees the spin density only along the direction that is being tested, so a tilt of the spins away from that direction has no exchange field. Symmetry lets the spins cant when they lie along some of these directions. The projected form leaves out the energy of that canting, which can exceed the whole anisotropy, and reverse its sign. Second variation in the multicollinear form, which includes canting but can also give an ion a false anisotropy, above all one of spin ½, would make the whole energy along [−0.05 0 1] less that along [1 0 0.82] +0.073 meV per magnetic atom, in place of +0.069.", "The finest k-mesh has 64 points, with a smearing of 0.05 eV. The directions are compared by their free energies at that smearing. The PAW data and the cutoff, of 528 eV, are the defaults of the DFT code.", "The remaining notes are on the crystal's structure and ground state.", "The crystal lies 14 meV per atom above another structure of this formula, one from the Materials Project in space group I-4.", "Without a U, the gap in r²SCAN of a compound with moments on an open d shell can be several times too narrow."]}, "run_times": {"this_property": ["r²SCAN single point (84 atoms, 8 k-points, spin-polarised): 44 s on 16 vCPUs (Intel Xeon).", "NumPy and SciPy, dipolar sum over the spin density: 94 s on 16 vCPUs (Intel Xeon).", "r²SCAN single point with force-theorem magnetic anisotropy, continued from the converged state, 3 runs (84 atoms, 8 k-points, spin-polarised): from 2.5 min to 19 min (64-point k-mesh for the non-self-consistent bands) on 16 vCPUs (Intel Xeon), summing to 35 min.", "Together these used 9.8 vCPU-hours."]}}